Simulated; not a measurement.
{"formula": "Rb3Tl3SnO8", "space_group": "R-3m", "property": "Bader charges", "method": {"name": "r²SCAN, with Bader's analysis of the density", "program": "our DFT code", "known_error": "In our tests on over 100 crystals, our DFT code's and VASP's mean charges of an element differed by 0.01 e in the median, and by about 0.3 e at most, in perchlorates, where our DFT code's match a calculation with all the electrons."}, "notes": ["Sites are numbered by element in the order of the structure's list, and are given only where an element's atoms differ by 0.05 e or more.", "A Bader charge is not an oxidation state: in a salt it's usually smaller, and in an alloy it also counts how the atoms share the space.", "Our own script averages the atoms' charges, and gives any maximum of the density on a bond between two like atoms of a non-metal or metalloid to those atoms.", "The values leave out spin–orbit coupling.", "The remaining notes are on the crystal's structure and ground state.", "The gap of an oxide of Zn, Cd, In or tetravalent Sn in r²SCAN is often half the real one."], "structure": {"cell": {"a": 6.771, "c": 19.7}, "sites": [["Rb", "9d", 0.5, 0, 0.5], ["Tl", "9e", 0.5, 0, 0], ["Sn", "3a", 0, 0, 0], ["O", "6c", 0, 0, 0.2743], ["O", "18h", 0.1525, 0.8475, 0.0572]], "relaxed_in": "r²SCAN", "starting_structure": "a calculated one from the Alexandria database"}, "values": {"mean_charges_e": {"Rb": 0.85, "Tl": 1.54, "Sn": 2.45, "O": -1.2}, "charges_of_unlike_sites_e": {"O1": -1.14, "O2": -1.22}, "mean_basin_volumes_Å3": {"Rb": 23.6, "Tl": 16.7, "Sn": 10.6, "O": 15.0}}, "ground_state": {"method": "r²SCAN", "program": "our DFT code", "energy_above_hull_meV_per_atom": 2, "magnetic_order": "none"}, "notes_on_the_results": {"notes": ["The basins leave out 3% of the cell, where the density is under 0.001 electrons per bohr³."]}, "run_times": {"this_property": ["Our DFT code, r²SCAN single point with Bader charges (15 atoms, 196 k-points): 15 s on 4 vCPUs (AMD EPYC)."]}}